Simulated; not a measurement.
{"series": "Permittivity and gap: perovskite CaTiO₃ with n times 1 Pb for Ca, with its cations in a quasi-random order, stress-free", "what_changes": "the share", "about": "These values are gathered from the members' own records, and the series may have further members that aren't given here. A pair of members is compared in the methods that have both. The methods disagree on it if two put it in opposite orders, each by more than any stated margin, and it's otherwise too close to tell if one is within that margin. Signs are counted likewise. A percentage is null where the mean size is within the margin. Agreement between methods doesn't show that they're right.", "quantities": [{"methods_and_checks": [{"for": ["n = 0"], "about": "DFT in VASP at 0 K, in small ordered cells, from structures that the learned potential PET-MAD proposed. Each functional has its own relaxations. A ferroelectric cell's permittivity is that of one frozen domain. So a dopant or strain that makes it more polar can lower it here, and yet raise it at room temperature, by bringing the Curie point nearer. No such permittivity has a check against measurements. Of the checks against measurements that bear on such cells, r²SCAN+rVV10 passed 2 and missed 2, as the members' records say. Undoped CaTiO₃'s permittivity in r²SCAN+rVV10 is about 290 to 590 along its axes, against a measured 170 at room temperature (quoted by Železný and others)."}, {"for": ["n = 1 in 8 formula units, Ca₇PbTi₈O₂₄", "n = 2 in 8 formula units, Ca₆Pb₂Ti₈O₂₄", "n = 4 in 8 formula units, Ca₄Pb₄Ti₈O₂₄", "n = 6 in 8 formula units, Ca₂Pb₆Ti₈O₂₄"], "about": "DFT in VASP at 0 K, in small ordered cells, from structures that the learned potential PET-MAD proposed. Each functional has its own relaxations. A ferroelectric cell's permittivity is that of one frozen domain. So a dopant or strain that makes it more polar can lower it here, and yet raise it at room temperature, by bringing the Curie point nearer. No such permittivity has a check against measurements. Of the checks against measurements that bear on such cells, r²SCAN+rVV10 passed 2 and missed 3, as the members' records say. It missed the check of changes with doping and alloying. A doped cell is one arrangement in one shape of cell, either of which can decide the sign of a change. Undoped CaTiO₃'s permittivity in r²SCAN+rVV10 is about 290 to 590 along its axes, against a measured 170 at room temperature (quoted by Železný and others)."}], "members": [{"member": "n = 0", "note": "In PBEsol a direction is too flat to resolve, so the value may be as low as 0. Its own record lists a doubt.", "r²SCAN+rVV10": 2.0, "PBEsol": 0.2, "LDA": 5.2}, {"member": "n = 1 in 8 formula units, Ca₇PbTi₈O₂₄", "note": "By formal charges, its ions' shifts give a polarisation in µC/cm² of 10.6 in r²SCAN+rVV10, 11.9 in PBEsol and 6.4 in the LDA. Its own record lists a doubt.", "r²SCAN+rVV10": 3.8, "PBEsol": 3.5, "LDA": 4.4}, {"member": "n = 2 in 8 formula units, Ca₆Pb₂Ti₈O₂₄", "note": "As the cell repeats, its added Pb atoms form endless rows of sites under 4 Å apart. Its own record lists a doubt."}, {"member": "n = 4 in 8 formula units, Ca₄Pb₄Ti₈O₂₄", "note": "As the cell repeats, its added Pb atoms form an endless network of sites under 4 Å apart. Its own record lists a doubt."}, {"member": "n = 6 in 8 formula units, Ca₂Pb₆Ti₈O₂₄", "note": "As the cell repeats, its remaining Ca atoms form endless rows of sites under 4 Å apart. By formal charges, its ions' shifts give a polarisation in µC/cm² of 68.6 in r²SCAN+rVV10, 76.4 in PBEsol and 55.6 in the LDA. Its own record lists a doubt.", "r²SCAN+rVV10": 21.9, "PBEsol": 25.4, "LDA": 13.5}]}, {"quantity": "the permittivity between fields of ±1 MV/cm along the most polarisable axis", "methods_and_checks": [{"for": ["n = 0"], "about": "DFT in VASP at 0 K, in small ordered cells, from structures that the learned potential PET-MAD proposed. Each functional has its own relaxations. Of the checks against measurements that bear on such cells, r²SCAN+rVV10 passed none and missed 1, as the members' records say."}, {"for": ["n = 1 in 8 formula units, Ca₇PbTi₈O₂₄", "n = 2 in 8 formula units, Ca₆Pb₂Ti₈O₂₄", "n = 4 in 8 formula units, Ca₄Pb₄Ti₈O₂₄", "n = 6 in 8 formula units, Ca₂Pb₆Ti₈O₂₄"], "about": "DFT in VASP at 0 K, in small ordered cells, from structures that the learned potential PET-MAD proposed. Each functional has its own relaxations. Of the checks against measurements that bear on such cells, r²SCAN+rVV10 passed none and missed 1, as the members' records say. A doped cell is one arrangement in one shape of cell, either of which can decide the sign of a change."}], "members": [{"member": "n = 0", "note": "Its own record lists a doubt.", "r²SCAN+rVV10": 191.0, "PBEsol": 208.0, "LDA": 149.0}, {"member": "n = 1 in 8 formula units, Ca₇PbTi₈O₂₄", "note": "Its own record lists a doubt.", "r²SCAN+rVV10": 192.0, "PBEsol": 205.0, "LDA": 156.0}, {"member": "n = 2 in 8 formula units, Ca₆Pb₂Ti₈O₂₄", "note": "As the cell repeats, its added Pb atoms form endless rows of sites under 4 Å apart. Its own record lists a doubt."}, {"member": "n = 4 in 8 formula units, Ca₄Pb₄Ti₈O₂₄", "note": "As the cell repeats, its added Pb atoms form an endless network of sites under 4 Å apart. Its own record lists a doubt."}, {"member": "n = 6 in 8 formula units, Ca₂Pb₆Ti₈O₂₄", "note": "As the cell repeats, its remaining Ca atoms form endless rows of sites under 4 Å apart. Its own record lists a doubt.", "r²SCAN+rVV10": 57.8, "PBEsol": 50.0, "LDA": 92.6}]}, {"quantity": "the gap, in eV", "methods_and_checks": [{"for": ["n = 0"], "about": "DFT in VASP at 0 K, in small ordered cells, from structures that the learned potential PET-MAD proposed. Each functional has its own relaxations, but for the hybrids and any G₀W₀, which are on the r²SCAN+rVV10 structures. Of the checks against measurements that bear on such cells, HSE06 passed 1 and missed none, as the members' records say."}, {"for": ["n = 1 in 8 formula units, Ca₇PbTi₈O₂₄", "n = 2 in 8 formula units, Ca₆Pb₂Ti₈O₂₄", "n = 4 in 8 formula units, Ca₄Pb₄Ti₈O₂₄", "n = 6 in 8 formula units, Ca₂Pb₆Ti₈O₂₄"], "about": "DFT in VASP at 0 K, in small ordered cells, from structures that the learned potential PET-MAD proposed. Each functional has its own relaxations, but for the hybrids and any G₀W₀, which are on the r²SCAN+rVV10 structures. Of the checks against measurements that bear on such cells, HSE06 passed 1 and missed none, as the members' records say. A doped cell is one arrangement in one shape of cell, either of which can decide the sign of a change."}], "members": [{"member": "n = 0", "note": "Its own record lists a doubt.", "r²SCAN+rVV10": 2.84, "PBEsol": 2.43, "LDA": 2.42, "HSE06": 3.97, "dielectric-dependent hybrid": 3.86}, {"member": "n = 1 in 8 formula units, Ca₇PbTi₈O₂₄", "note": "Its own record lists a doubt.", "r²SCAN+rVV10": 2.17, "PBEsol": 1.84, "LDA": 1.7, "HSE06": 3.08, "dielectric-dependent hybrid": 3.07}, {"member": "n = 2 in 8 formula units, Ca₆Pb₂Ti₈O₂₄", "note": "As the cell repeats, its added Pb atoms form endless rows of sites under 4 Å apart. Its own record lists a doubt.", "r²SCAN+rVV10": 2.41, "PBEsol": 2.05, "LDA": 1.95, "HSE06": 3.38, "dielectric-dependent hybrid": 3.38}, {"member": "n = 4 in 8 formula units, Ca₄Pb₄Ti₈O₂₄", "note": "As the cell repeats, its added Pb atoms form an endless network of sites under 4 Å apart. Its own record lists a doubt.", "r²SCAN+rVV10": 2.32, "PBEsol": 2.07, "LDA": 1.53, "HSE06": 3.27, "dielectric-dependent hybrid": 3.29}, {"member": "n = 6 in 8 formula units, Ca₂Pb₆Ti₈O₂₄", "note": "As the cell repeats, its remaining Ca atoms form endless rows of sites under 4 Å apart. Its own record lists a doubt.", "r²SCAN+rVV10": 2.32, "PBEsol": 2.01, "LDA": 1.65, "HSE06": 3.25, "dielectric-dependent hybrid": 3.21}], "agreement": {"margin": 0.02, "all methods": {"on_each_member's_sign": {"agree": 5, "disagree": 0}, "on_each_pair's_order": {"agree": 6, "disagree": 3, "too_close_to_tell": 1}}, "PBEsol against r²SCAN+rVV10": {"on_each_member's_sign": {"agree": 5, "disagree": 0}, "on_each_pair's_order": {"agree": 8, "disagree": 0, "too_close_to_tell": 2}, "mean_difference": -0.332, "mean_absolute_difference_as_percent_of_the_mean_size": 13.8, "mean_absolute_difference_in_changes_between_members_as_percent_of_their_mean_size": 25.9}, "LDA against r²SCAN+rVV10": {"on_each_member's_sign": {"agree": 5, "disagree": 0}, "on_each_pair's_order": {"agree": 7, "disagree": 2, "too_close_to_tell": 1}, "mean_difference": -0.562, "mean_absolute_difference_as_percent_of_the_mean_size": 23.3, "mean_absolute_difference_in_changes_between_members_as_percent_of_their_mean_size": 66.4}, "HSE06 against r²SCAN+rVV10": {"on_each_member's_sign": {"agree": 5, "disagree": 0}, "on_each_pair's_order": {"agree": 9, "disagree": 0, "too_close_to_tell": 1}, "mean_difference": 0.978, "mean_absolute_difference_as_percent_of_the_mean_size": 40.5, "mean_absolute_difference_in_changes_between_members_as_percent_of_their_mean_size": 33.6}, "dielectric-dependent hybrid against r²SCAN+rVV10": {"on_each_member's_sign": {"agree": 5, "disagree": 0}, "on_each_pair's_order": {"agree": 9, "disagree": 0, "too_close_to_tell": 1}, "mean_difference": 0.95, "mean_absolute_difference_as_percent_of_the_mean_size": 39.4, "mean_absolute_difference_in_changes_between_members_as_percent_of_their_mean_size": 23.1}}}]}